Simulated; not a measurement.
{"formula": "ZnSnGe2Cl8", "space_group": "P-1", "property": "one free layer's structure and bands, and the energy to peel it off the crystal", "method": {"name": "r²SCAN+rVV10, with HSE06 for the gap that is marked so", "program": "dft", "known_error": "In our tests its exfoliation energies lay within the wide scatter of measurements for three crystals and 35% under the one measurement for a fourth, the gaps of 11 monolayers were on average a fifth narrower than tunnelling spectra give on a substrate (which itself narrows them), and the ionisation energies of three dichalcogenides were within 0.15 eV of the usual values on a substrate, so that with the narrow gaps their affinities came out 0.4 to 0.6 eV too large, while wide-gap BN's ionisation energy was 1.5 eV too small. Those tests were all without HSE06."}, "notes": ["Energies are for each Å² that the layer has in the crystal.", "The layer's other figures leave out spin–orbit coupling.", "The layer was relaxed with about 14 Å of vacuum between its images, keeping its symmetry, and wasn't tested for distortions or unstable vibrations. Its cell is converged to about 0.3% by its stress, with any steps made between relaxations in fixed cells.", "The space group and the ground state are the bulk crystal's, as are the sizes of the errors in the later notes, though their warnings about the method hold for the layer too.", "The remaining notes are on the crystal's structure and ground state.", "The gap of a halide in r²SCAN+rVV10 is typically 25 to 35% too narrow, by our tests."], "caution": "Some of these results are doubtful; see the notes after them.", "values": {"exfoliation_energy_meV_per_Å2": 15.3, "exfoliation_energy_meV_per_atom": 58, "layer_band_gap_eV": 3.43, "layer_gap_is_direct": true, "layer_valence_top_at": "Γ", "layer_conduction_bottom_at": "Γ", "layer_band_gap_hse06_eV": 4.03, "layer_band_gap_with_spin_orbit_eV": 3.37, "layer_ionisation_energy_eV": 6.47, "layer_electron_affinity_eV": 3.05, "layer_magnetic_order": "none", "layer_thickness_between_outermost_nuclei_Å": 5.64, "layer_strain_when_freed_percent": {"least": -4.2, "greatest": 0.6}, "layer_spacing_in_the_crystal_Å": 6.88, "shortest_contact_between_layers_Å": 3.2}, "structure": {"free_layer": {"layer_group_in_its_standard_setting": "p-1", "cell": {"a": 5.707, "b": 7.739, "gamma": 98.3}, "columns": ["element", "x", "y", "height_Å"], "atoms": [["Zn", 0.0, 0.0, 0.0], ["Sn", 0.0, 0.5, 0.0], ["Ge", 0.5019, 0.7743, -2.819], ["Ge", 0.4981, 0.2257, 2.819], ["Cl", 0.2382, 0.5188, -2.563], ["Cl", 0.2337, 0.9528, -2.194], ["Cl", 0.8141, 0.1822, -1.219], ["Cl", 0.6697, 0.7355, -0.637], ["Cl", 0.3303, 0.2645, 0.637], ["Cl", 0.1859, 0.8178, 1.219], ["Cl", 0.7663, 0.0471, 2.194], ["Cl", 0.7618, 0.4812, 2.563]], "relaxed_in": "r²SCAN+rVV10"}, "bulk_crystal": {"cell": {"a": 5.844, "b": 6.89, "c": 7.803, "alpha": 89.08, "beta": 95.66, "gamma": 86.58}, "sites": [["Zn", "1a", 0, 0, 0], ["Sn", "1b", 0, 0, 0.5], ["Ge", "2i", 0.4761, 0.4081, 0.77], ["Cl", "2i", 0.203, 0.8188, 0.8066], ["Cl", "2i", 0.1986, 0.3029, 0.9411], ["Cl", "2i", 0.2572, 0.3493, 0.5102], ["Cl", "2i", 0.3131, 0.9113, 0.2477]], "relaxed_in": "r²SCAN+rVV10", "starting_structure": "a calculated one from the Alexandria database"}}, "ground_state": {"method": "r²SCAN+rVV10", "program": "dft", "energy_above_hull_meV_per_atom": 72, "magnetic_order": "none"}, "notes_on_the_results": {"notes": ["Where the edges lie is less sure than the gap, since other valleys may come close.", "In HSE06, by the DFT code, at the same positions and without spin–orbit coupling, the layer's gap is 4.03 eV, direct or nearly so. The crystal's gap in HSE06 is 3.79 eV.", "In the DFT code's r²SCAN+rVV10, the layer's gap is 3.37 eV with spin–orbit coupling and 3.43 eV without.", "The shortest contact between the crystal's layers is Ge–Cl, which may be partly a chemical bond, unlike those in the van der Waals crystals of our tests.", "The remaining notes are on the crystal's structure and ground state.", "The crystal's relaxation moved far from the starting structure."]}, "run_times": {"this_property": ["r²SCAN+rVV10 single point, 11 runs (12 atoms): from 14 s (48 k-points) to 25 s (12 k-points, cell with vacuum) on 4 vCPUs (Intel Xeon), summing to 3.3 min.", "r²SCAN+rVV10 relaxation in a fixed cell, 9 runs (12 atoms, 12 k-points, cell with vacuum): from 6 s (6 steps) to 15 s (7 steps) on 16 vCPUs, summing to 81 s.", "r²SCAN+rVV10 single point with band energies, 4 runs (12 atoms, 12 k-points, cell with vacuum): from 8 s (bands at 14 k-points) to 23 s (bands at 66 k-points) on 16 vCPUs (Intel Xeon), summing to 60 s.", "HSE06 single point with band energies (12 atoms, 9 k-points, bands at 4 k-points, cell with vacuum): 48 s on 32 vCPUs (Intel Xeon).", "HSE06 single point with band energies (12 atoms, 24 k-points, bands at 6 k-points): 19 s on 16 vCPUs (Intel Xeon).", "r²SCAN+rVV10+SOC single point with band energies (12 atoms, 12 k-points, bands at 11 k-points, cell with vacuum): 18 s on 16 vCPUs (Intel Xeon).", "Together these used 86 vCPU-minutes."]}}